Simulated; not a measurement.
{"material": "amorphous Ga₀.₇Nb₀.₃O₁.₈ on Si", "family": "amorphous insulators on silicon, germanium and other cubic channels", "design": {"channel": "Si", "host": "Ga", "guest": "Nb", "share": 0.3, "nitrogen": 0}, "what": "one periodic stack of amorphous Ga₀.₇Nb₀.₃O₁.₈ and Si(001), with two interfaces", "formula": "Ga31Nb13O95Si88", "method": "A stack is periodic, with two abrupt interfaces on Si(001), and has no native oxide, interlayer, hydrogen or fixed charge. The insulator has just enough extra anions to take the electrons of the faces' cut bonds. The insulator was melted and quenched between the faces by the learned potential PET-MAD, with every mass set to 25 u, under restraints that keep the channel whole, its back bonds free of anions, the anions apart and the film unpolarised. Then r²SCAN relaxed it for up to about eight steps at one k-point, with the channel's inner planes held, and lined up the two sides by the potentials at their atoms. The insulator's edges are medians over 6 cells of the glass alone, which PET-MAD quenched and r²SCAN relaxed. They are from PBE0 with 1/ε∞ of exact exchange, in one snapshot of PET-MAD's zero-point and 300 K vibrations. The channel's edges are HSE06's at r²SCAN's lattice, with the valence edge raised as spin–orbit coupling raises r²SCAN's. The code is our DFT code, but for the channel's lattice and spin–orbit shift and the glass's ε∞, which are VASP's.", "check_against_measurements": {"summary": "This method failed its check, against internal photoemission from one group on 12 channels and photoemission from seven groups on silicon. Between channels, a change in the insulator's conduction edge over the channel's valence edge was 0.68 eV off (root mean square), where 0.5 was allowed and predicting no change gives 0.70. A change of insulator was 0.69 eV off for electrons, against 0.64, and 0.87 for holes, against 0.92. Without silica, both were about twice as far off as predicting no change. Against internal photoemission, the conduction edges of insulators other than silica lay 0.5 eV too low on silicon, on average, and 0.5 eV too high on germanium. Barriers for holes were 0.7 eV too high on average, and Al₂O₃'s and HfO₂'s on silicon 0.9 to 2.3 eV too high. Nine of the alloy channels weren't compared, SiGe among them. The channel's gap, which the barrier for electrons subtracts, is unchecked, as are the density, the permittivity and the bonds.", "properties": {}}, "caveats": ["The potential feels no long-range field, and it sets where the ions near the interface end up, and so the interface's dipole. Melting eight pairs again in r²SCAN moved their mean barriers by up to 0.7 eV, and the standard errors leave that out.", "A stack has a gap if r²SCAN gives it over 0.3 eV at its one k-point. The others are averaged in, and the mean is unsound if they are the majority.", "By our own rule, a cell is partly crystallised if its cations' strongest Bragg peak is over half a perfect crystal's. Glassy ones have 0.15 to 0.4 of it, and some lie between.", "The hybrid's gaps of these glasses can miss those of real films by about 2 eV either way. Silica's is 9.9 eV against a measured 8.9 (Afanas'ev and Stesmans, 2000)."], "this_stack": {"electron_barrier_ev": null, "hole_barrier_ev": null, "r2scan_gap_at_one_k_point_ev": 0.08}, "mean_of_all_stacks": {"electron_barrier_ev": null, "hole_barrier_ev": null, "percent_with_a_gap": 30.0}, "partly_crystallised": false, "strongest_bragg_peak_of_the_cations": 0.247, "mean_atom_of_the_channel_faces": {"bonds_to_insulator_anions": 2.0, "bonds_to_insulator_cations": 0.0, "bonds_along_the_face": 0.0, "share_with_under_four_bonds": 0.0}, "largest_force_left_ev_angstrom": 0.081, "quench_ps": 14.7, "structure_from_learned_potential": {"lattice_angstrom": [[10.88, 0.0, 0.0], [0.0, 10.88, 0.0], [0.0, 0.0, 31.918]], "sites_fractional": [["Si", 0.9866, 0.9875, 0.4306], ["Si", 0.2791, 0.2865, 0.4269], ["Si", 0.9986, 0.5295, 0.4252], ["Si", 0.2131, 0.7279, 0.4304], ["Si", 0.521, 0.0233, 0.4259], ["Si", 0.7147, 0.2432, 0.4305], ["Si", 0.4942, 0.4847, 0.4253], ["Si", 0.7797, 0.7808, 0.4217], ["Si", 0.1232, 0.3848, 0.3868], ["Si", 0.3768, 0.1335, 0.3845], ["Si", 0.1249, 0.8789, 0.3854], ["Si", 0.3722, 0.6297, 0.3882], ["Si", 0.6231, 0.3749, 0.3805], ["Si", 0.8768, 0.1383, 0.3907], ["Si", 0.6263, 0.8823, 0.3833], ["Si", 0.8769, 0.6363, 0.3782], ["Si", 0.0018, 0.2538, 0.344], ["Si", 0.2523, 0.0031, 0.3427], ["Si", 0.0064, 0.7584, 0.3389], ["Si", 0.2512, 0.5042, 0.3424], ["Si", 0.4998, 0.2493, 0.3392], ["Si", 0.7566, 0.0083, 0.3428], ["Si", 0.4988, 0.7513, 0.3431], ["Si", 0.751, 0.5019, 0.3402], ["Si", 0.125, 0.125, 0.2982], ["Si", 0.375, 0.375, 0.2982], ["Si", 0.125, 0.625, 0.2982], ["Si", 0.375, 0.875, 0.2982], ["Si", 0.625, 0.125, 0.2982], ["Si", 0.875, 0.375, 0.2982], ["Si", 0.625, 0.625, 0.2982], ["Si", 0.875, 0.875, 0.2982], ["Si", 0.0, 0.0, 0.2556], ["Si", 0.25, 0.25, 0.2556], ["Si", 0.0, 0.5, 0.2556], ["Si", 0.25, 0.75, 0.2556], ["Si", 0.5, 0.0, 0.2556], ["Si", 0.75, 0.25, 0.2556], ["Si", 0.5, 0.5, 0.2556], ["Si", 0.75, 0.75, 0.2556], ["Si", 0.125, 0.375, 0.213], ["Si", 0.375, 0.125, 0.213], ["Si", 0.125, 0.875, 0.213], ["Si", 0.375, 0.625, 0.213], ["Si", 0.625, 0.375, 0.213], ["Si", 0.875, 0.125, 0.213], ["Si", 0.625, 0.875, 0.213], ["Si", 0.875, 0.625, 0.213], ["Si", 0.0, 0.25, 0.1704], ["Si", 0.25, 0.0, 0.1704], ["Si", 0.0, 0.75, 0.1704], ["Si", 0.25, 0.5, 0.1704], ["Si", 0.5, 0.25, 0.1704], ["Si", 0.75, 0.0, 0.1704], ["Si", 0.5, 0.75, 0.1704], ["Si", 0.75, 0.5, 0.1704], ["Si", 0.125, 0.125, 0.1278], ["Si", 0.375, 0.375, 0.1278], ["Si", 0.125, 0.625, 0.1278], ["Si", 0.375, 0.875, 0.1278], ["Si", 0.625, 0.125, 0.1278], ["Si", 0.875, 0.375, 0.1278], ["Si", 0.625, 0.625, 0.1278], ["Si", 0.875, 0.875, 0.1278], ["Si", 0.0046, 0.999, 0.0839], ["Si", 0.2472, 0.2469, 0.0846], ["Si", 0.0063, 0.4932, 0.0841], ["Si", 0.2489, 0.7489, 0.0846], ["Si", 0.5057, 0.9956, 0.0856], ["Si", 0.7502, 0.2466, 0.0852], ["Si", 0.5055, 0.4956, 0.0854], ["Si", 0.751, 0.7448, 0.0847], ["Si", 0.1231, 0.3641, 0.0382], ["Si", 0.3747, 0.1164, 0.0451], ["Si", 0.132, 0.8764, 0.039], ["Si", 0.3712, 0.6131, 0.0452], ["Si", 0.6269, 0.368, 0.0413], ["Si", 0.872, 0.1199, 0.0427], ["Si", 0.6262, 0.8682, 0.0415], ["Si", 0.875, 0.6131, 0.0428], ["Si", 0.9752, 0.2522, 0.9963], ["Si", 0.2911, 0.9726, 0.9965], ["Si", 0.9792, 0.7624, 0.0044], ["Si", 0.274, 0.4718, 0.9986], ["Si", 0.476, 0.2585, 0.0029], ["Si", 0.7726, 0.9732, 0.9993], ["Si", 0.4818, 0.7489, 0.0039], ["Si", 0.776, 0.4662, 0.9982], ["O", 0.7147, 0.3175, 0.476], ["Nb", 0.0172, 0.8817, 0.6945], ["O", 0.8464, 0.5341, 0.7958], ["O", 0.2519, 0.0157, 0.5236], ["O", 0.0504, 0.5293, 0.7655], ["O", 0.2601, 0.4321, 0.8669], ["Ga", 0.2907, 0.0634, 0.8541], ["Ga", 0.5177, 0.6748, 0.647], ["O", 0.3166, 0.7821, 0.752], ["Ga", 0.9398, 0.3873, 0.6396], ["O", 0.5287, 0.0533, 0.6828], ["O", 0.0248, 0.2586, 0.7405], ["O", 0.9559, 0.8276, 0.5298], ["O", 0.4057, 0.8213, 0.5489], ["O", 0.5146, 0.4144, 0.9056], ["O", 0.3457, 0.5633, 0.791], ["O", 0.8774, 0.8667, 0.994], ["O", 0.2168, 0.2672, 0.5581], ["O", 0.0754, 0.9281, 0.9077], ["O", 0.1523, 0.6838, 0.8832], ["O", 0.0706, 0.4492, 0.6094], ["O", 0.2653, 0.1259, 0.7236], ["O", 0.0036, 0.3949, 0.8825], ["Ga", 0.1375, 0.3156, 0.8622], ["O", 0.4811, 0.0139, 0.5898], ["O", 0.9965, 0.0665, 0.5705], ["Ga", 0.7406, 0.9985, 0.8972], ["O", 0.0658, 0.029, 0.6627], ["Nb", 0.4762, 0.6411, 0.763], ["Ga", 0.2995, 0.1813, 0.5158], ["O", 0.5677, 0.2663, 0.6248], ["O", 0.4611, 0.1988, 0.5205], ["O", 0.9805, 0.7221, 0.7248], ["O", 0.6478, 0.1488, 0.8907], ["O", 0.7724, 0.604, 0.5339], ["O", 0.7603, 0.3469, 0.7427], ["O", 0.3316, 0.2446, 0.6425], ["Ga", 0.64, 0.0118, 0.5679], ["O", 0.6515, 0.6611, 0.8758], ["O", 0.4146, 0.6501, 0.8928], ["Nb", 0.5743, 0.28, 0.8677], ["Ga", 0.4493, 0.1215, 0.7302], ["O", 0.5335, 0.6712, 0.9636], ["Ga", 0.2914, 0.7213, 0.6945], ["O", 0.3202, 0.8877, 0.8519], ["O", 0.1058, 0.6259, 0.4418], ["O", 0.8404, 0.7941, 0.7997], ["Ga", 0.6022, 0.3395, 0.7707], ["O", 0.6233, 0.1263, 0.441], ["Ga", 0.8384, 0.1683, 0.8237], ["O", 0.4773, 0.3401, 0.8196], ["O", 0.6702, 0.9142, 0.8475], ["Ga", 0.7963, 0.7751, 0.5213], ["O", 0.168, 0.8686, 0.579], ["Ga", 0.4595, 0.1288, 0.6333], ["O", 0.8992, 0.4874, 0.4604], ["Ga", 0.5014, 0.407, 0.6017], ["O", 0.869, 0.2239, 0.6423], ["Nb", 0.136, 0.1545, 0.7694], ["O", 0.5832, 0.5333, 0.4625], ["Ga", 0.7456, 0.536, 0.4779], ["O", 0.5599, 0.77, 0.7905], ["O", 0.8781, 0.3634, 0.9842], ["O", 0.0222, 0.1774, 0.9559], ["Ga", 0.239, 0.8552, 0.7968], ["O", 0.2942, 0.0372, 0.9507], ["O", 0.158, 0.1554, 0.8782], ["O", 0.6876, 0.874, 0.5446], ["O", 0.7266, 0.4112, 0.8734], ["O", 0.8758, 0.8871, 0.4369], ["Ga", 0.3296, 0.4125, 0.8136], ["O", 0.2334, 0.5322, 0.9549], ["Nb", 0.3315, 0.883, 0.5967], ["Ga", 0.7698, 0.7628, 0.8534], ["O", 0.47, 0.9543, 0.4665], ["O", 0.2481, 0.0316, 0.7985], ["O", 0.3791, 0.3672, 0.9893], ["Nb", 0.686, 0.9406, 0.6697], ["O", 0.7544, 0.7153, 0.4673], ["O", 0.5896, 0.5523, 0.6183], ["Ga", 0.0696, 0.5756, 0.7085], ["O", 0.5195, 0.9238, 0.9157], ["O", 0.8764, 0.099, 0.8765], ["Nb", 0.017, 0.7696, 0.9029], ["O", 0.417, 0.1547, 0.8766], ["Ga", 0.4512, 0.0737, 0.9289], ["O", 0.583, 0.5145, 0.7676], ["Ga", 0.9513, 0.9377, 0.7937], ["O", 0.8491, 0.8485, 0.8955], ["Nb", 0.8729, 0.4672, 0.8527], ["O", 0.9157, 0.3211, 0.8126], ["O", 0.5127, 0.0328, 0.7764], ["O", 0.6238, 0.8051, 0.6455], ["Nb", 0.6428, 0.9316, 0.7864], ["O", 0.3698, 0.7548, 0.6367], ["O", 0.7029, 0.168, 0.5541], ["Ga", 0.7295, 0.2357, 0.6082], ["O", 0.8, 0.4052, 0.6051], ["Ga", 0.7103, 0.5173, 0.5765], ["O", 0.9063, 0.6375, 0.8675], ["O", 0.7205, 0.5205, 0.9541], ["O", 0.0186, 0.0971, 0.8088], ["Ga", 0.2162, 0.1279, 0.6669], ["O", 0.3886, 0.3849, 0.441], ["O", 0.2221, 0.2258, 0.4681], ["O", 0.2031, 0.289, 0.8042], ["Ga", 0.4276, 0.8159, 0.8885], ["O", 0.0369, 0.0133, 0.4782], ["O", 0.1055, 0.2436, 0.6425], ["Nb", 0.5874, 0.5674, 0.9185], ["O", 0.8016, 0.0323, 0.7895], ["O", 0.4652, 0.6584, 0.7025], ["O", 0.0728, 0.8104, 0.8073], ["Ga", 0.2645, 0.5702, 0.9011], ["Ga", 0.9626, 0.6751, 0.7833], ["O", 0.0173, 0.7099, 0.9575], ["O", 0.221, 0.5704, 0.6901], ["O", 0.4889, 0.2783, 0.7357], ["Ga", 0.3553, 0.8925, 0.4998], ["Ga", 0.0227, 0.0904, 0.9076], ["O", 0.3787, 0.8502, 0.9897], ["O", 0.5243, 0.186, 0.9625], ["O", 0.2478, 0.7902, 0.4746], ["O", 0.6774, 0.2438, 0.8167], ["O", 0.7391, 0.0205, 0.9538], ["O", 0.6849, 0.9079, 0.7288], ["Nb", 0.9148, 0.3954, 0.7541], ["O", 0.3476, 0.4646, 0.6028], ["O", 0.8594, 0.8971, 0.6684], ["O", 0.1575, 0.8123, 0.6749], ["Ga", 0.6074, 0.2703, 0.5188], ["O", 0.7089, 0.0504, 0.6235], ["O", 0.5932, 0.4129, 0.5519], ["O", 0.3099, 0.0122, 0.6388], ["Nb", 0.2153, 0.3544, 0.6063], ["Ga", 0.9906, 0.124, 0.6238], ["O", 0.9477, 0.4605, 0.693], ["Nb", 0.0683, 0.9533, 0.5348], ["O", 0.0429, 0.9765, 0.7434]]}, "structure_after_r2scan": {"lattice_angstrom": [[10.88, 0.0, 0.0], [0.0, 10.88, 0.0], [0.0, 0.0, 31.918]], "sites_fractional": [["Si", 0.9846, 0.986, 0.429], ["Si", 0.2783, 0.2867, 0.4262], ["Si", 0.9984, 0.5301, 0.4242], ["Si", 0.2109, 0.7289, 0.4295], ["Si", 0.5204, 0.0241, 0.4255], ["Si", 0.7137, 0.2433, 0.4293], ["Si", 0.4921, 0.4845, 0.4247], ["Si", 0.7784, 0.781, 0.4208], ["Si", 0.1227, 0.3849, 0.3866], ["Si", 0.3752, 0.1332, 0.3846], ["Si", 0.1236, 0.879, 0.3848], ["Si", 0.371, 0.631, 0.3885], ["Si", 0.6218, 0.3757, 0.3801], ["Si", 0.8765, 0.1391, 0.3907], ["Si", 0.6248, 0.8824, 0.3831], ["Si", 0.8754, 0.6362, 0.3777], ["Si", 0.0021, 0.2539, 0.3435], ["Si", 0.2522, 0.0026, 0.3423], ["Si", 0.0056, 0.7577, 0.3386], ["Si", 0.2512, 0.5044, 0.3425], ["Si", 0.4992, 0.2483, 0.3392], ["Si", 0.7563, 0.0078, 0.3427], ["Si", 0.4981, 0.7508, 0.3428], ["Si", 0.7506, 0.5013, 0.3398], ["Si", 0.125, 0.125, 0.2982], ["Si", 0.375, 0.375, 0.2982], ["Si", 0.125, 0.625, 0.2982], ["Si", 0.375, 0.875, 0.2982], ["Si", 0.625, 0.125, 0.2982], ["Si", 0.875, 0.375, 0.2982], ["Si", 0.625, 0.625, 0.2982], ["Si", 0.875, 0.875, 0.2982], ["Si", 0.0, 0.0, 0.2556], ["Si", 0.25, 0.25, 0.2556], ["Si", 0.0, 0.5, 0.2556], ["Si", 0.25, 0.75, 0.2556], ["Si", 0.5, 0.0, 0.2556], ["Si", 0.75, 0.25, 0.2556], ["Si", 0.5, 0.5, 0.2556], ["Si", 0.75, 0.75, 0.2556], ["Si", 0.125, 0.375, 0.213], ["Si", 0.375, 0.125, 0.213], ["Si", 0.125, 0.875, 0.213], ["Si", 0.375, 0.625, 0.213], ["Si", 0.625, 0.375, 0.213], ["Si", 0.875, 0.125, 0.213], ["Si", 0.625, 0.875, 0.213], ["Si", 0.875, 0.625, 0.213], ["Si", 0.0, 0.25, 0.1704], ["Si", 0.25, 0.0, 0.1704], ["Si", 0.0, 0.75, 0.1704], ["Si", 0.25, 0.5, 0.1704], ["Si", 0.5, 0.25, 0.1704], ["Si", 0.75, 0.0, 0.1704], ["Si", 0.5, 0.75, 0.1704], ["Si", 0.75, 0.5, 0.1704], ["Si", 0.125, 0.125, 0.1278], ["Si", 0.375, 0.375, 0.1278], ["Si", 0.125, 0.625, 0.1278], ["Si", 0.375, 0.875, 0.1278], ["Si", 0.625, 0.125, 0.1278], ["Si", 0.875, 0.375, 0.1278], ["Si", 0.625, 0.625, 0.1278], ["Si", 0.875, 0.875, 0.1278], ["Si", 0.0033, 0.9998, 0.084], ["Si", 0.2473, 0.2468, 0.0845], ["Si", 0.005, 0.4938, 0.0841], ["Si", 0.2489, 0.7494, 0.0848], ["Si", 0.5046, 0.9965, 0.0856], ["Si", 0.75, 0.2471, 0.085], ["Si", 0.5046, 0.4963, 0.0853], ["Si", 0.75, 0.7456, 0.0848], ["Si", 0.1218, 0.3641, 0.0383], ["Si", 0.375, 0.1174, 0.0445], ["Si", 0.1306, 0.877, 0.0393], ["Si", 0.3696, 0.6137, 0.0449], ["Si", 0.6257, 0.3685, 0.0409], ["Si", 0.8708, 0.1198, 0.0421], ["Si", 0.6247, 0.8688, 0.0415], ["Si", 0.8731, 0.6139, 0.0427], ["Si", 0.9741, 0.2535, 0.9966], ["Si", 0.2884, 0.9728, 0.9971], ["Si", 0.9766, 0.7646, 0.0054], ["Si", 0.272, 0.4713, 0.9994], ["Si", 0.4754, 0.2605, 0.0023], ["Si", 0.7704, 0.9726, 0.9997], ["Si", 0.479, 0.7514, 0.0046], ["Si", 0.7754, 0.4661, 0.9988], ["O", 0.7153, 0.3173, 0.4754], ["Nb", 0.0129, 0.8802, 0.6933], ["O", 0.8482, 0.534, 0.7961], ["O", 0.2528, 0.0145, 0.5236], ["O", 0.0482, 0.528, 0.7639], ["O", 0.261, 0.4317, 0.8671], ["Ga", 0.2892, 0.0588, 0.8538], ["Ga", 0.5145, 0.6725, 0.646], ["O", 0.3171, 0.7792, 0.7517], ["Ga", 0.9354, 0.3858, 0.6384], ["O", 0.5252, 0.0497, 0.6824], ["O", 0.0244, 0.2567, 0.7405], ["O", 0.9546, 0.8256, 0.5285], ["O", 0.4046, 0.8191, 0.5478], ["O", 0.5171, 0.4153, 0.9046], ["O", 0.3452, 0.5629, 0.7909], ["O", 0.8764, 0.8678, 0.9918], ["O", 0.2167, 0.265, 0.558], ["O", 0.0717, 0.9258, 0.9081], ["O", 0.1478, 0.6814, 0.883], ["O", 0.0686, 0.4446, 0.6093], ["O", 0.264, 0.122, 0.7228], ["O", 0.0069, 0.3928, 0.8806], ["Ga", 0.1425, 0.3116, 0.8631], ["O", 0.4808, 0.01, 0.5893], ["O", 0.9973, 0.0645, 0.5682], ["Ga", 0.7405, 0.9973, 0.898], ["O", 0.0631, 0.0243, 0.661], ["Nb", 0.4749, 0.6385, 0.762], ["Ga", 0.2981, 0.1805, 0.5148], ["O", 0.5663, 0.2631, 0.6245], ["O", 0.4599, 0.1973, 0.5207], ["O", 0.9739, 0.7193, 0.7231], ["O", 0.6487, 0.1469, 0.8897], ["O", 0.7724, 0.6, 0.5327], ["O", 0.7587, 0.3454, 0.7431], ["O", 0.3302, 0.2426, 0.6422], ["Ga", 0.6391, 0.0081, 0.5673], ["O", 0.6492, 0.6586, 0.8759], ["O", 0.4094, 0.6491, 0.8938], ["Nb", 0.5723, 0.2776, 0.8679], ["Ga", 0.4466, 0.1168, 0.73], ["O", 0.5326, 0.6772, 0.9632], ["Ga", 0.2896, 0.7196, 0.6939], ["O", 0.3159, 0.8835, 0.852], ["O", 0.1045, 0.6267, 0.4413], ["O", 0.8393, 0.7928, 0.8], ["Ga", 0.6006, 0.3355, 0.7709], ["O", 0.6218, 0.1277, 0.4412], ["Ga", 0.836, 0.1665, 0.8243], ["O", 0.4784, 0.3416, 0.8192], ["O", 0.6686, 0.9121, 0.8473], ["Ga", 0.7953, 0.7707, 0.5199], ["O", 0.1672, 0.8652, 0.5776], ["Ga", 0.4569, 0.1251, 0.6326], ["O", 0.8994, 0.4866, 0.4595], ["Ga", 0.5005, 0.4035, 0.6012], ["O", 0.8694, 0.2214, 0.6397], ["Nb", 0.1361, 0.1533, 0.7694], ["O", 0.5813, 0.5308, 0.4624], ["Ga", 0.7446, 0.5322, 0.476], ["O", 0.5627, 0.767, 0.7886], ["O", 0.8769, 0.3644, 0.9834], ["O", 0.0217, 0.1819, 0.9551], ["Ga", 0.2389, 0.8517, 0.7967], ["O", 0.2883, 0.0381, 0.9508], ["O", 0.1572, 0.1508, 0.8777], ["O", 0.6914, 0.8684, 0.5464], ["O", 0.7294, 0.403, 0.8721], ["O", 0.874, 0.8865, 0.4372], ["Ga", 0.3299, 0.4128, 0.8141], ["O", 0.2267, 0.5285, 0.9553], ["Nb", 0.3297, 0.8802, 0.5952], ["Ga", 0.7684, 0.7604, 0.8541], ["O", 0.473, 0.9553, 0.467], ["O", 0.2482, 0.0279, 0.7978], ["O", 0.3789, 0.3697, 0.9884], ["Nb", 0.6835, 0.9385, 0.6695], ["O", 0.7512, 0.7139, 0.4663], ["O", 0.5875, 0.5507, 0.6174], ["Ga", 0.065, 0.5741, 0.7071], ["O", 0.5126, 0.9274, 0.9145], ["O", 0.8771, 0.0966, 0.8764], ["Nb", 0.0137, 0.7668, 0.9043], ["O", 0.4141, 0.1544, 0.8757], ["Ga", 0.4443, 0.0757, 0.9294], ["O", 0.5797, 0.5111, 0.7656], ["Ga", 0.9497, 0.9362, 0.7934], ["O", 0.8466, 0.8475, 0.8957], ["Nb", 0.8736, 0.4648, 0.8528], ["O", 0.9116, 0.3183, 0.8118], ["O", 0.512, 0.0292, 0.7764], ["O", 0.6206, 0.8026, 0.6458], ["Nb", 0.6424, 0.9292, 0.7867], ["O", 0.3669, 0.7521, 0.6358], ["O", 0.7005, 0.1652, 0.5533], ["Ga", 0.7272, 0.2324, 0.6072], ["O", 0.7955, 0.4046, 0.6047], ["Ga", 0.707, 0.5161, 0.5751], ["O", 0.9026, 0.6358, 0.8687], ["O", 0.7181, 0.52, 0.9541], ["O", 0.0183, 0.0934, 0.8081], ["Ga", 0.214, 0.1243, 0.6662], ["O", 0.388, 0.3838, 0.4407], ["O", 0.2203, 0.2268, 0.4677], ["O", 0.2052, 0.2879, 0.8042], ["Ga", 0.4205, 0.8142, 0.8907], ["O", 0.038, 0.0121, 0.4767], ["O", 0.1052, 0.2386, 0.6416], ["Nb", 0.5856, 0.5693, 0.9197], ["O", 0.8002, 0.0312, 0.7896], ["O", 0.4615, 0.6546, 0.7015], ["O", 0.0722, 0.8073, 0.8046], ["Ga", 0.2599, 0.5688, 0.9023], ["Ga", 0.9603, 0.6746, 0.7819], ["O", 0.0169, 0.7087, 0.9585], ["O", 0.2173, 0.5695, 0.6893], ["O", 0.4891, 0.2727, 0.7355], ["Ga", 0.3548, 0.8923, 0.4985], ["Ga", 0.0225, 0.0885, 0.9086], ["O", 0.3756, 0.8505, 0.9881], ["O", 0.5202, 0.1918, 0.9601], ["O", 0.244, 0.7925, 0.4741], ["O", 0.6744, 0.2385, 0.8164], ["O", 0.7334, 0.0204, 0.9541], ["O", 0.6866, 0.91, 0.7286], ["Nb", 0.9138, 0.393, 0.7537], ["O", 0.3475, 0.4619, 0.6024], ["O", 0.856, 0.893, 0.6668], ["O", 0.1563, 0.8113, 0.6755], ["Ga", 0.6062, 0.2678, 0.5172], ["O", 0.7058, 0.0489, 0.6234], ["O", 0.592, 0.4086, 0.5515], ["O", 0.3073, 0.0105, 0.6372], ["Nb", 0.2148, 0.3519, 0.6061], ["Ga", 0.9914, 0.121, 0.6216], ["O", 0.9445, 0.4578, 0.6917], ["Nb", 0.0677, 0.9501, 0.5326], ["O", 0.0349, 0.9741, 0.7421]]}, "definitions": "The barrier for holes is the channel's valence edge less the insulator's, and that for electrons is the insulator's conduction edge less the channel's. By our own rule, the glass's valence edge passes over one filled level for every 20 anions, which in oxides usually puts it 0.2 to 0.7 eV under the highest, and with nitrogen can put it further. Its conduction edge passes over up to as many empty levels that are spread over fewer than ten atoms.", "notes_on_the_results": {"why_null": "Most of this design's stacks have no gap, so charge can cross their interfaces and pin the line-up. The mean barriers are left null, as are those of each stack with no gap."}, "run_times": ["r²SCAN and HSE06 on the channel's crystal in our DFT code (8 atoms): 26 s on 16 vCPUs (Intel Xeon).", "melt, quench and vibrations of the glass with PET-MAD, 6 runs (112 atoms): 2,828 to 3,188 s each on 4 vCPUs (AMD EPYC).", "r²SCAN relaxation of the glass in our DFT code, 6 runs (112 atoms): 239 to 652 s each on 16 vCPUs (AMD EPYC).", "levels of the glass in our DFT code, once with HSE06 and twice with dielectric-dependent PBE0, 6 runs (112 atoms): 345 to 724 s each on 16 vCPUs (AMD EPYC, Intel Xeon).", "melt and quench of the insulator on the channel with PET-MAD, 10 runs (227 atoms): 725 to 1,385 s each on 16 vCPUs (AMD EPYC, Intel Xeon).", "r²SCAN relaxation of the stack in our DFT code, 10 runs (227 atoms): 119 to 285 s each on 16 vCPUs (AMD EPYC, Intel Xeon)."]}